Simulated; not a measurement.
{"formula": "CsF", "space_group": "Fm-3m", "property": "the elastic constants, and the bulk, shear and Young's moduli", "method": {"name": "small strains, starting from the crystal as relaxed in BLYP", "program": "our DFT code", "run_in": "BLYP", "as_run": ["Our DFT code strained the relaxed crystal, in BLYP."], "in_general": "The cell is strained slightly along each independent direction, its atoms are relaxed, and the elastic constants are read from the stresses, in the ground state's own method and magnetic order. The moduli are Hill's means for a dense polycrystal at 0 K. They say how a perfect crystal gives at first, and nothing of when it yields or breaks. Our DFT code, VASP or ABINIT gives the forces and stresses, and our own scripts fit the constants to them. Outside our DFT code they also relax the atoms, and they correct VASP's stress for its cutoff."}, "notes": ["Our DFT code strained the relaxed crystal, in BLYP."], "structure": {"cell": {"a": 6.216}, "sites": [["Cs", "4a", 0, 0, 0], ["F", "4b", 0.5, 0.5, 0.5]], "relaxed_in": "BLYP", "starting_structure": "a measured one from the Crystallography Open Database"}, "values": {"bulk_modulus_in_GPa": 19, "shear_modulus_in_GPa": 9, "Young's_modulus_in_GPa": 24}, "notes_on_the_results": {"notes": ["Elastic constants in GPa (atoms relaxed under strains of about 1%): C₁₁ = 33.4, C₁₂ = 11.8, C₄₄ = 8.3.", "A polycrystal, by Hill's mean: bulk modulus 19.0 GPa, shear modulus 9.3 GPa, Young's modulus 23.9 GPa, Poisson's ratio 0.29."]}, "run_times": {"this_calculation": ["Our DFT code, BLYP relaxation in a fixed cell for the elastic constants, 2 runs (2 atoms, 7×7×7 k-mesh, 1 step): 3 to 6 s each on 4 vCPUs (Intel Xeon)."]}}